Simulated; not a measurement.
{"formula": "Ba2MgGe2O7", "space_group": "P-42_1m", "property": "refractive index and optical absorption", "method": {"name": "r²SCAN by independent particles, moved to HSE06's gap, without excitons, local fields, phonons or spin–orbit coupling", "program": "dft", "known_error": "In our tests on 54 crystals with direct gaps over 1.2 eV, it missed the refractive index measured below the gap by 3% on average, while Abbe numbers were about a quarter too high, and absorption near the edge was often only half the measured."}, "notes": ["The remaining notes are on the crystal's structure and ground state.", "The gap in r²SCAN is typically 20 to 30% too narrow, by our tests."], "values": {"refractive_index_at_long_wavelengths": 1.71, "electronic_permittivity": 2.92, "refractive_index_at_589_nm": 1.73, "refractive_index_at_589_nm_by_polarisation": {"across c": 1.72, "along c": 1.76}, "birefringence_at_long_wavelengths": 0.037, "birefringence_at_589_nm": 0.039, "abbe_number": 50, "onset_of_direct_absorption_at_1_per_μm_eV": 5.71, "onset_above_band_gap_eV": 0.19, "onset_of_direct_absorption_at_10_per_μm_eV": 6.39, "direct_absorption_at_589_nm_per_μm": 0, "efficiency_of_an_ideal_solar_cell_0.5_μm_thick_by_direct_absorption_percent": 0.0}, "structure": {"cell": {"a": 8.387, "c": 5.562}, "sites": [["Ba", "4e", 0.1651, 0.6651, 0.491], ["Mg", "2a", 0, 0, 0], ["Ge", "4e", 0.3589, 0.8589, 0.0421], ["O", "2c", 0, 0.5, 0.8393], ["O", "4e", 0.3612, 0.8612, 0.7315], ["O", "8f", 0.0793, 0.1829, 0.8142]], "relaxed_in": "r²SCAN", "starting_structure": "a calculated one from the Materials Project"}, "ground_state": {"method": "r²SCAN", "program": "dft", "energy_above_hull_meV_per_atom": 0, "magnetic_order": "none"}, "notes_on_the_results": {"notes": ["Every transition is moved up by 1.12 eV, which makes the least direct gap 5.65 eV, as in HSE06. The band gap in HSE06 is 5.52 eV, and without phonons nothing is absorbed between the two.", "The transition across r²SCAN's least direct gap, at Γ, is weak: its Kane energy 2|p|²/m is 0.45 eV, as a mean over polarisations (0.67 across c and 0.00 along c). That is summed over the 2 transitions within about 0.03 eV of the lowest. The first transition at that point whose mean Kane energy is 1 eV or more lies 0.06 eV higher.", "Some polarisation reaches 1 per μm at 5.70 eV, and at 5.93 eV all of them do, a spread of 0.24 eV. By axis, it is first reached at 5.70 eV across c and 5.93 eV along c.", "Up to 13 eV, the mean ε₂, smoothed, has peaks of 2.7 at 8.2 eV, 3.1 at 10.4 eV and 3.1 at 12.0 eV.", "The onsets share the error of HSE06's gap. In our tests on crystals other than halides to which it gave 4 to 6 eV, HSE06 missed 14 measured band gaps by 0.4 eV on average, nearly always too narrow, and 28 edges of absorption by as much, either way."]}, "run_times": {"this_property": ["HSE06 single point with band energies (24 atoms, 16 k-points, bands at 1 k-point): 55 s on 16 vCPUs (AMD EPYC).", "r²SCAN single point with independent-particle optics, 2 runs (24 atoms, 54 k-points): 23 s (1 k-point for the optics, 69 empty bands) and 30 min (100 empty bands) on 4 vCPUs (AMD EPYC).", "Together these used 2.3 vCPU-hours."]}}